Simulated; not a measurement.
{"formula": "Sr3(PO4)2", "space_group": "R-3m", "property": "the elastic constants, and the bulk, shear and Young's moduli, in HSE06+D3", "method": {"name": "small strains in HSE06, starting from the crystal as relaxed in HSE06+D3", "program": "dft", "run_in": "HSE06+D3", "as_run": ["The DFT code strained the relaxed crystal in HSE06+D3. Its stresses are corrected for a coarse k-mesh by runs of r²SCAN+rVV10."], "in_general": "The crystal is relaxed in HSE06, with D3 dispersion if its ground state is in HSE06+D3 or has layers, chains or molecules, and strained slightly along each independent direction, in its magnetic order. Each cell's atoms are relaxed on a coarse k-mesh, and r²SCAN's change of stress on a fine one corrects for that, except in magnetic, correlated or nearly gapless insulators. The moduli are Hill's means at 0 K. The DFT code relaxes the crystal and each strained cell's atoms, and gives the stresses. Our own scripts combine them and fit the constants."}, "notes": ["The DFT code strained the relaxed crystal in HSE06+D3. Its stresses are corrected for a coarse k-mesh by runs of r²SCAN+rVV10."], "values": {"bulk_modulus_in_HSE06+D3_in_GPa": 101, "shear_modulus_in_HSE06+D3_in_GPa": 53, "Young's_modulus_in_HSE06+D3_in_GPa": 136}, "structure": {"cell": {"a": 5.339, "c": 19.617}, "sites": [["Sr", "3a", 0, 0, 0], ["Sr", "6c", 0, 0, 0.2061], ["P", "6c", 0, 0, 0.4066], ["O", "6c", 0, 0, 0.3289], ["O", "18h", 0.1567, 0.8433, 0.5667]], "relaxed_in": "HSE06+D3", "starting_structure": "a measured one from the Crystallography Open Database"}, "notes_on_the_results": {"notes": ["Elastic constants in GPa (atoms relaxed under strains of about 1%, x along a and y in the plane of a and b): C₁₁ = 167, C₁₂ = 66.6, C₁₃ = 58.0, C₃₃ = 217, C₄₄ = 50.9, C₁₄ = −10.6.", "A polycrystal, by Hill's mean: bulk modulus 101 GPa, shear modulus 53.3 GPa, Young's modulus 136 GPa, Poisson's ratio 0.28.", "Held at HSE06+D3's lattice and not its own, and with its atoms relaxed, r²SCAN+rVV10 gives a bulk modulus of 112 GPa and a shear modulus of 58.6 GPa."]}, "run_times": {"this_calculation": ["r²SCAN+rVV10 relaxation in a fixed cell for the elastic constants, 5 runs (13 atoms, 196 k-points): from 9 s to 22 s (both of those: 5 steps) on 16 vCPUs, summing to 70 s.", "HSE06+D3 relaxation in a fixed cell for the elastic constants, 4 runs (13 atoms, 25 k-points): from 8 s (3 steps) to 11 s (4 steps) on 16 vCPUs, summing to 37 s.", "r²SCAN+rVV10 single point for the elastic constants, 4 runs (13 atoms, 25 k-points): 4 to 5 s each on 4 vCPUs (AMD EPYC), summing to 17 s.", "r²SCAN+rVV10 single point for the elastic constants, 4 runs (13 atoms, 196 k-points): 5 s each on 16 vCPUs, summing to 20 s.", "Together these used 35 vCPU-minutes."]}}